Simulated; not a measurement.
{"formula": "MnAl6Si2", "space_group": "P-62m", "property": "plasma frequency and Fermi velocity", "method": {"name": "r²SCAN", "program": "The DFT code and BoltzTraP2 26.3.1", "known_error": "In our tests on 28 metals, its plasma frequencies missed the measured ones by 13% in the median and were mostly too high, most of all in the magnets Fe and FeSn, at 1.7 and 2.6 times the measured."}, "notes": ["BoltzTraP2 interpolated the bands from 1296 irreducible k-points. The sums over the Fermi surface are at 300 K, without spin–orbit coupling, averaged over magnetic domains. The plasma frequency is Drude's, unscreened. All electrons are taken to have one mean free path λ, which isn't calculated. Correlations that make electrons heavier are left out.", "These are the figures of the magnetic order that is given, and can change much with that order.", "The remaining notes are on the crystal's structure and ground state.", "r²SCAN can give a metal moments that are too large, or that the real one lacks, and can choose the wrong order."], "values": {"plasma_frequency_eV": 3.5, "rms_fermi_velocity_1e5_m_per_s": 5.12, "resistivity_times_mean_free_path_1e-16_ohm_m2": 22.2, "lowest_plasma_frequency_eV": 1.83, "highest_plasma_frequency_eV": 5.48, "resistivity_times_mean_free_path_along_best_axis_1e-16_ohm_m2": 9.38, "resistivity_times_mean_free_path_along_worst_axis_1e-16_ohm_m2": 69.8}, "structure": {"cell": {"a": 6.745, "c": 3.52}, "sites": [["Mn", "1a", 0, 0, 0], ["Al", "3f", 0.3744, 0, 0], ["Al", "3g", 0.7429, 0, 0.5], ["Si", "2d", "1/3", "2/3", 0.5]], "relaxed_in": "r²SCAN", "starting_structure": "a calculated one from the Alexandria database"}, "ground_state": {"method": "r²SCAN", "program": "dft", "energy_above_hull_meV_per_atom": 142, "magnetic_order": "antiferromagnetic"}, "notes_on_the_results": {"notes": ["The plasma frequency is 1.83 eV in the ab plane and 5.48 along c, with a root mean square of 3.50. On their own k-mesh, these sums have 0.28 states per eV and atom at the Fermi level.", "The resistivity times λ is 69.8 × 10⁻¹⁶ Ω m² in the ab plane and 9.38 along c, with a harmonic mean of 22.2."]}, "run_times": {"this_property": ["r²SCAN single point with band energies, 13 runs (36 atoms, 224 k-points, spin-polarised): from 99 s (bands at 42 k-points) to 4.7 min (bands at 320 k-points) on 16 vCPUs (AMD EPYC), summing to 44 min.", "BoltzTraP2, band interpolation and Boltzmann transport, 5 runs (36 atoms, 44 bands): from 5 s (84 irreducible k-points) to 22 s (1,296 irreducible k-points) on 4 vCPUs (AMD EPYC), summing to 54 s.", "Together these used 12 vCPU-hours."]}}